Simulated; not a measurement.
{"material": "amorphous Sb₅Se₇₂Te₂₃", "nominal_atomic_percent": {"Sb": 5.0, "Se": 72.0, "Te": 23.0}, "how_its_cells_were_made": "A learned potential (a NEP) cooled 6 melts of about 100 atoms (starting temperature 1200 K) at 0.7 K/ps, under 0.3 GPa, and another, PET-MAD, annealed them. VASP, in r²SCAN+rVV10 without spin, then relaxed each glass's atoms and volume at 0 K. The melts were cooled under a load, which was chosen to bring six trial glasses near their measured densities. So fast a quench leaves more disorder than a real glass has, and the composition may really crystallise or unmix.", "cell": "Number 3 of 6. One cell's values scatter about the glass's.", "atoms_in_the_cell": {"Sb": 4, "Se": 71, "Te": 23}, "structure": {"method": "A learned potential's quench, last relaxed in r²SCAN+rVV10 by our DFT code.", "cubic_cell_side_angstrom": 14.501, "positions_angstrom": {"Sb": [[11.44, 3.09, 6.16], [10.1, 4.75, 2.51], [4.24, 10.43, 13.92], [8.77, 7.52, 4.7]], "Se": [[6.3, 7.49, 3.78], [2.11, 8.71, 12.39], [13.51, 6.33, 7.6], [10.15, 10.79, 6.78], [10.12, 12.11, 8.73], [4.33, 6.84, 8.97], [7.92, 14.12, 0.04], [4.17, 9.91, 10.22], [10.41, 2.92, 8.62], [14.42, 8.8, 5.56], [9.92, 8.37, 13.11], [5.51, 5.32, 3.39], [9.11, 5.62, 8.33], [1.55, 5.25, 2.57], [14.4, 14.11, 1.71], [6.68, 6.76, 0.22], [12.97, 13.58, 4.99], [12.61, 5.79, 0.29], [12.01, 0.15, 10.7], [0.68, 12.14, 6.1], [3.67, 8.35, 1.29], [14.23, 5.23, 4.08], [8.63, 3.37, 13.25], [13.59, 1.85, 10.96], [5.19, 6.07, 12.99], [13.78, 4.68, 9.23], [5.41, 7.54, 6.87], [1.11, 0.46, 14.42], [12.2, 10.4, 3.56], [8.96, 4.65, 4.81], [12.61, 3.84, 3.12], [10.18, 10.06, 11.49], [12.55, 3.42, 12.42], [10.08, 7.31, 2.46], [2.75, 2.39, 8.07], [0.69, 7.73, 10.81], [0.94, 11.18, 9.84], [11.01, 1.5, 0.62], [6.88, 4.78, 1.48], [9.19, 0.26, 5.91], [11.54, 5.72, 6.34], [8.21, 10.2, 3.96], [6.22, 13.96, 3.74], [6.31, 9.26, 10.79], [0.78, 10.74, 0.99], [14.06, 1.11, 4.84], [10.46, 12.12, 12.61], [13.2, 8.16, 3.64], [9.25, 1.8, 11.64], [10.79, 0.52, 8.62], [12.14, 13.98, 0.9], [4.99, 11.74, 1.53], [2.13, 2.97, 2.2], [9.82, 1.71, 2.7], [11.21, 8.87, 7.64], [13.85, 2.34, 6.85], [9.74, 7.85, 9.13], [6.56, 9.45, 13.22], [6.32, 9.63, 7.2], [2.03, 3.75, 11.09], [3.7, 10.15, 4.41], [2.47, 13.53, 5.7], [3.89, 4.56, 14.29], [7.82, 12.37, 9.07], [13.76, 9.48, 10.22], [2.24, 6.08, 8.15], [7.38, 5.23, 9.93], [13.98, 11.46, 13.66], [9.21, 5.49, 12.42], [4.28, 12.26, 9.83], [5.63, 4.45, 8.5]], "Te": [[7.07, 0.83, 10.55], [0.9, 13.15, 12.46], [14.18, 12.83, 8.4], [10.33, 13.88, 3.85], [5.57, 2.52, 12.31], [6.93, 13.22, 6.2], [8.5, 10.5, 1.51], [12.38, 7.43, 13.01], [6.17, 2.0, 3.83], [4.61, 0.74, 7.39], [3.39, 1.95, 4.18], [4.32, 11.44, 6.53], [11.63, 5.22, 10.79], [6.98, 2.24, 7.88], [2.8, 4.32, 6.33], [2.44, 8.27, 5.61], [11.36, 10.72, 1.24], [3.1, 1.44, 11.62], [4.72, 13.12, 12.3], [5.48, 14.1, 0.62], [7.82, 12.78, 12.24], [1.49, 4.67, 13.41], [1.32, 8.26, 0.45]]}}, "density": {"method": "The volume that VASP's r²SCAN+rVV10 gave after the learned potential's quench.", "known_error": "It was about 4% under the measured density in 32 chalcogenide glasses and films.", "g_per_cm3": 4.92}, "thermal_conductivity": {"method": "Calculated by the harmonic theory of Allen and Feldman, in r²SCAN+rVV10 without spin, by our plane-wave PAW DFT code. That relaxed the cell's atoms again at its volume, to 0.003 eV/Å, and found its force constants by perturbation theory, at 300 eV and Γ. They were interpolated to 4×4×4 wavevectors. The long-ranged forces of the Born charges are left out in this cell, where the filled and empty levels at that k-point, which may be a defect's, lie within 0.5 eV, and the levels there are smeared by 0.05 eV. A mode's diffusivity sums its couplings to the others by the heat flux, and we gave that sum's delta function a Gaussian's standard deviation of 0.31 meV, which is four spacings of the lower half of the modes. The modes have Bose–Einstein statistics, and the structure is frozen at every temperature. Anharmonicity, the long free paths of sound waves, any electrons' heat and a film's interfaces are left out.", "known_error": "It usually reads low, and it failed its check on changes. For about 35 chalcogenide glasses and films at room temperature, it gave a median of about 0.75 of the measured value, and 0.6 to 1.15 for eight in ten. Most bulk selenides read about 0.7, as did Ge₂Sb₂Te₅, the best-measured film, while one laboratory's films and two Te-rich glasses mostly read high. It followed the changes among bulk Ge–Ga–Se glasses, but among like tellurides it did worse than assuming none. Other temperatures are unchecked, and many such glasses soften or crystallise below 600 K.", "cautions": ["Some of these results are doubtful; see the notes after them."], "at_300_k_w_per_m_k": 0.137, "along_x_y_and_z_at_300_k_w_per_m_k": [0.134, 0.164, 0.114], "by_temperature_w_per_m_k": {"100 K": 0.129, "150 K": 0.134, "200 K": 0.136, "250 K": 0.137, "300 K": 0.137, "400 K": 0.138, "500 K": 0.138, "600 K": 0.138}, "notes_on_the_results": {"cautions": ["In this cell, some interpolated modes away from Γ are imaginary, and are left out."]}}, "run_times": ["r²SCAN+rVV10 relaxation, perturbation theory and Allen–Feldman sums in our DFT code (98 atoms): 1,020 s on 16 vCPUs (AMD EPYC)."]}